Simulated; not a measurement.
{"formula": "GeAsS", "space_group": "Pnna", "property": "self-trapping of a carrier as a small polaron", "of": {"carrier": "electron"}, "method": {"name": "r²SCAN+rVV10 supercell at one k-point, searched from several distortions in PBEsol, with the carrier's self-interaction avoided by taking its energy from an orbital of the distorted, neutral cell and its forces from a run with a twentieth of it, and corrected for the cell's size", "program": "VASP 6.6.1, with our DFT code for the permittivities, and pydefect 0.10.1 for the correction", "known_error": "In 34 cases in oxides and halides, of which only three were free holes, it agreed with measurement on whether a carrier traps itself."}, "notes": ["The remaining notes are on the crystal's structure and ground state.", "The gap in r²SCAN+rVV10 is typically 20 to 30% too narrow, by our tests."], "caution": "Some of these results are doubtful; see the notes after them.", "values": {"trapping_energy_eV": null}, "structure": {"cell": {"a": 4.981, "b": 10.004, "c": 11.635}, "sites": [["Ge", "4c", 0.25, 0, 0.2373], ["Ge", "4d", 0.6909, 0.25, 0.25], ["As", "8e", 0.0814, 0.5897, 0.8751], ["S", "8e", 0.0743, 0.651, 0.3811]], "relaxed_in": "r²SCAN+rVV10", "starting_structure": "a guess, made by putting other elements into another crystal's structure, and relaxing or resizing it with learned potentials"}, "ground_state": {"method": "r²SCAN+rVV10", "program": "our DFT code", "energy_above_hull_meV_per_atom": 0, "magnetic_order": "none"}, "notes_on_the_results": {"notes": ["The supercell has 48 atoms, and its images lie 10.0 Å apart. In that cell, at one mean-value k-point, away from Γ, VASP relaxed five starting distortions with PBEsol, and then with r²SCAN+rVV10 the lowest that stayed localised and the likeliest that didn't. In r²SCAN+rVV10, at that k-point, the undistorted cell's lowest empty orbital is 42% on Ge, 37% on As and 22% on S, counting only what lies within spheres about the atoms, which would miss much of it if it is s-like. The electron's level is the energy of the lowest empty orbital of the distorted, neutral cell.", "The numbers below aren't settled, and the electron may not be trapped at all, since it is spread over many atoms, and bound only by the correction for the cell's size.", "A localised electron gains only 0.01 eV over a free one at the conduction-band bottom, which is too little to tell whether it traps itself. Its level lies 0.31 eV below that edge, and the distortion costs 0.30 eV of that. But here the electron lies on a row of Ge atoms, 8.12 to 10.00 Å apart, that runs right through the supercell and its images, though the correction for the cell's size takes it for a point charge. So its shape and its level's depth can't be trusted, and its gain is probably too large. In Ca₃SrO₄, the one oxide whose holes we tested for this, in PBEsol, larger cells lowered the gain by up to 0.1 eV.", "14% of its orbital is on one Ge, with 13% on another Ge and 32% in all on four As, up to 8.1 Å away. The first Ge's 2 bonds to S, of 2.25 Å, lengthen by 0.04 Å, and its 2 bonds to As, of 2.44 Å, lengthen by 0.07 Å.", "These energies already include pydefect's correction for the cell's small size, mostly for the ions' polarisation beyond it. It lowers the electron's energy by 0.05 eV and deepens its level by 0.08 eV, but those parts depend on the supercell, and only the totals belong to the crystal. The correction uses a high-frequency permittivity of 6.5 to 8.6 by axis, and a static permittivity of 6.8 to 12.2 by axis.", "Hopping barrier: not settled, since at a hop's midpoint the carrier spreads too far for this cell to show whether it is still bound."]}, "run_times": {"this_property": ["Our DFT code, r²SCAN single point (24 atoms, 16 k-points): 14 s on 4 vCPUs (AMD EPYC).", "Our DFT code, r²SCAN single point (24 atoms, 72 k-points): 11 s on 16 vCPUs (AMD EPYC).", "Our DFT code, r²SCAN single point with band energies, 3 runs (24 atoms, 16 k-points): from 9 s (bands at 20 k-points) to 19 s (bands at 53 k-points) on 16 vCPUs (AMD EPYC), summing to 42 s.", "Our DFT code, r²SCAN single point with band energies (24 atoms, 16 k-points, bands at 10 k-points): 21 s on 4 vCPUs (AMD EPYC).", "Our DFT code, r²SCAN DFPT Γ-point phonons, permittivity and Born charges with their ground state (24 atoms, 36 k-points, further k-points of its own for the field's response): 3.0 min on 16 vCPUs (AMD EPYC).", "pydefect, finite-size charge corrections, 3 runs: 2 to 3 s each on 4 vCPUs (AMD EPYC), summing to 7 s."]}}